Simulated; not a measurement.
{"title": "Diffusion of Au through TiSi, by Si vacancies", "series": ["Au in silicides, on a non-metal's site", "Guests in TiSi, on the Si site"], "method": "Plane-wave PAW DFT in our DFT code, in a neutral periodic cell of the ideal crystal, of fixed size, at 0 K, with no zero-point energy or spin–orbit coupling. The learned potential PET-MAD-S 1.6 proposed starting structures, and gives none of the values. r²SCAN relaxed them with quicker settings: a 2×2×2 k-mesh, a smearing of 0.2 eV, coarser grids, larger cores for a host's late metals, and plane waves that fade out around 390 eV. r²SCAN's energies are single points at those structures, on a 6×6×5 mesh (interpolated from a coarser one) with that cutoff at 450 eV and a search for lower electronic and magnetic states, and are extrapolated from a smearing of 0.1 eV to none. PBEsol, RPBE and optB86b-vdW gave single points on the coarse mesh, with spin only where r²SCAN has moments and with those structures stretched to each one's own lattice, and take r²SCAN's correction for the mesh.", "search": "The potential found 21 forms and tried 91 paths between them. r²SCAN then made 17 relaxations, screened the saddles that could matter by single points, and made 8 climbing-image elastic bands, from bent starts. No saddle's vibrations were calculated. The search allows one vacancy, within 5.0 Å of the guest, and at most one host atom on a wrong site, so it leaves out clusters of vacancies. This is diffusion through the perfect lattice, while in a real film grain boundaries are often much faster.", "definitions": "The migration barrier is the highest saddle of the lowest path found on which the guest can travel without end, over the defect's lowest form. The pair has to travel as a whole, so the vacancy must also get round the guest, or leave it and come back. A binding energy is positive where the two attract. The activation energies are the highest saddle over the lone guest on its site, with and without the cost of making the vacancy, and hold at low temperature while few guests are paired. But where a vacancy costs less than the binding energy, most guests on these sites are paired in equilibrium, so the one with equilibrium vacancies counts from the pair, and equals the migration barrier. Clusters aren't allowed for. A guest that prefers another sort of site has to pay that difference too. A removed host atom goes to a reservoir at either of two limits. Each is where the host meets that pure element (hexagonal close-packed Ti; diamond-cubic Si) or, if that comes first, where the other element's vacancies cost nothing. Each method has its own limits, which are named as in r²SCAN. These are outer bounds, which ignore antisites, the host's other compounds and any that the guest would form. A relaxation volume is by how much the defect would swell the crystal at a fixed shape (which the bulk modulus also assumes), and directions are on the conventional cell's three axes.", "known_errors": "Against measurements, the main method's activation energies with equilibrium vacancies, taken at a pure element's chemical potential or midway between the two and not at these records' narrower limits, were 51% off on average (2.25 eV, and at worst 101% too high, for Mo in MoSi₂) for 10 cases in TiC, ZrC, NbC, NiAl, MoSi₂, TiSi₂, CoSi₂ and TiN, and 9 were too high. That misses our mark for the values. The other functionals erred alike. The cell's size and the search's limits explain a part. The rest, which wasn't tested, is probably that real samples are off stoichiometry, and diffuse by clusters of defects or along boundaries. So diffusion in a real film may be many decades faster. The barrier wasn't checked apart from the other terms. In tests, a final mesh 1.6 times as dense moved 9 barriers by 0.01 eV on average (0.4% of their size, and 0.03 eV at most), and 21 vacancies' formation energies by 0.03 eV on average (1.4% of their size, and 0.13 eV at most). Cells of twice the size moved 14 barriers by 0.09 eV on average (3.0% of their size, and 0.39 eV at most), and 12 vacancies' formation energies by 0.07 eV on average (2.3% of their size, and 0.29 eV at most). VASP in our DFT code's place moved 7 barriers by 0.01 eV on average (0.3% of their size, and 0.02 eV at most), and 4 vacancies' formation energies by 0.01 eV on average (0.3% of their size, and 0.02 eV at most). The search can miss a lower path or form. Of 53 routes that a test searched again, twice as hard and with other potentials, 4 ended with a saddle or a resting form over 0.1 eV lower, and 2 with one that much higher, by up to 23% of the barrier. Binding energies are less sure in proportion. The denser mesh moved 7 of them by 0.03 eV on average (9% of their size, and 0.06 eV at most), and the larger cells moved 10 by 0.04 eV (10%, and 0.14 eV at most).", "host": {"name": "TiSi", "structure": "FeB type", "space_group": "Pnma (62)", "r²SCAN lattice constants, Å": [6.507, 3.631, 4.99], "r²SCAN bulk modulus, GPa": 155, "supercell": "96 sites, at least 11.91 Å from their images", "formation energy, eV per atom": {"r²SCAN": -0.81, "PBEsol": -0.85, "RPBE": -0.74, "optB86b-vdW": -0.77}, "r²SCAN mean Bader charges, e": {"Ti": 1.26, "Si": -1.26}, "r²SCAN chemical potentials, in eV from the pure elements'": {"Ti-rich": {"Ti": 0.0, "Si": -1.61}, "Si-rich": {"Ti": -1.61, "Si": 0.0}}}, "values": {"migration barrier, eV": {"r²SCAN": 3.17, "PBEsol": 3.05, "RPBE": 2.87, "optB86b-vdW": 2.92}, "vacancy's formation energy, eV": {"against pure Si": {"r²SCAN": 2.82, "PBEsol": 3.01, "RPBE": 2.55, "optB86b-vdW": 2.8}, "Ti-rich": {"r²SCAN": 1.21, "PBEsol": 1.3, "RPBE": 1.07, "optB86b-vdW": 1.25}, "Si-rich": {"r²SCAN": 2.82, "PBEsol": 3.01, "RPBE": 2.55, "optB86b-vdW": 2.8}}, "activation energy with equilibrium vacancies, eV": {"Ti-rich": {"r²SCAN": 4.24, "PBEsol": 4.24, "RPBE": 3.84, "optB86b-vdW": 4.08}, "Si-rich": {"r²SCAN": 5.85, "PBEsol": 5.95, "RPBE": 5.32, "optB86b-vdW": 5.62}}, "binding energy of the lowest pair, eV": {"r²SCAN": 0.14, "PBEsol": 0.1, "RPBE": 0.1, "optB86b-vdW": 0.1}, "activation energy at a fixed concentration of vacancies, eV": {"r²SCAN": 3.03, "PBEsol": 2.94, "RPBE": 2.77, "optB86b-vdW": 2.83}, "r²SCAN binding energy of a pair 4.91 Å apart, partly with the quicker settings, eV": -0.02, "the path's highest hop that moves the guest": {"in which": "the guest moves 3.18 Å", "its top over the lowest pair, eV": {"r²SCAN": 2.67, "PBEsol": 2.59, "RPBE": 2.4, "optB86b-vdW": 2.47}}, "directions": "That barrier is for travel along [1 0 0] or any equivalent. A vacancy that goes further than 5.0 Å from the guest wasn't tried, and might open more directions at that barrier.", "migration barrier in all three dimensions (an upper bound), eV": {"r²SCAN": 3.3, "PBEsol": 3.16, "RPBE": 3.03, "optB86b-vdW": 3.06}, "agreement": "r²SCAN, PBEsol, RPBE and optB86b-vdW put the migration barrier from 2.87 to 3.17 eV, a spread of 9% of r²SCAN's value."}, "rates": {"about": "Each is log₁₀ of a rate in s⁻¹, as ν exp(−E/kT) with that functional's energy. ν is 6.8 THz, the frequency in a sine-shaped well of the limiting hop's r²SCAN height, length and mass. That leaves out the entropy and the number of equivalent hops, which can add two or more decades, and an error of 0.1 eV is 0.75 decades at 400 °C.", "one pair's passages over the highest saddle": {"100 °C": {"r²SCAN": -29.9, "PBEsol": -28.3, "RPBE": -25.9, "optB86b-vdW": -26.7}, "400 °C": {"r²SCAN": -10.9, "PBEsol": -10.0, "RPBE": -8.6, "optB86b-vdW": -9.1}, "800 °C": {"r²SCAN": -2.0, "PBEsol": -1.5, "RPBE": -0.6, "optB86b-vdW": -0.9}}}, "the lowest form, in r²SCAN": {"form": "The guest is on a site of Si, 0.11 Å from its centre. Empty site: Si (3.3 Å from the guest).", "guest's nearest atoms' distances, Å": {"Si": [2.44, 2.44], "Ti": [2.59, 2.62, 2.62, 2.7, 2.7, 2.79, 2.9]}, "guest's Bader charge, e": -2.0, "guest's Bader volume, Å³": 24.6, "guest's moment, μB": 0.01, "relaxation volume, Å³": 5.1, "atoms around the guest (x y z from it, Å)": "Si -0.67 -1.82 1.48; Si -0.67 1.82 1.48; Ti 0.80 0.00 -2.47; Ti 1.79 1.92 0.13; Ti 1.79 -1.91 0.13; Ti -1.57 -1.87 -1.14; Ti -1.57 1.87 -1.14; Ti 0.77 0.00 2.69; Ti -2.53 0.00 1.41; Si -3.34 0.00 -1.03"}, "the highest saddle, in r²SCAN": {"on a hop in which": "an atom of Si moves 3.33 Å", "that atom's nearest atoms' distances, Å": {"Ti": [2.28, 2.29, 2.52, 2.7, 2.83]}, "guest's nearest atoms' distances, Å": {"Si": [2.4, 2.42], "Ti": [2.61, 2.66, 2.68, 2.68, 2.71, 2.79, 2.79]}, "guest's Bader charge, e": -1.89, "guest's Bader volume, Å³": 22.8, "guest's moment, μB": 0.0, "relaxation volume, Å³": 13.6, "atoms around the guest (x y z from it, Å)": "Si -0.54 -1.84 1.45; Si -0.55 1.86 1.45; Ti 0.88 -0.47 -2.41; Ti -1.33 1.95 -1.23; Ti -1.44 -1.91 -1.20; Ti 1.88 1.91 0.05; Ti 1.94 -1.88 0.07; Ti 0.89 0.02 2.65; Ti -2.42 0.01 1.39; Si -3.15 0.02 -1.07; Si 0.97 1.80 -2.62; Si 3.22 0.08 -1.17"}, "path": {"about": "Energies here are r²SCAN's with the quicker settings, over form A, which is the lowest with the final ones. These hops can be repeated without end, and each round advances the guest by 3.25 Å along [1 0 0] on average.", "forms": {"A": {"energy, eV": 0.0, "form": "The guest is on a site of Si, 0.11 Å from its centre. Empty site: Si (3.3 Å from the guest)."}, "B": {"energy, eV": 0.07, "form": "The guest is on a site of Si, 0.13 Å from its centre. Empty site: Si (3.3 Å from the guest)."}, "C": {"energy, eV": 0.13, "form": "The guest is on a site of Si, 0.03 Å from its centre. Empty site: Si (4.9 Å from the guest)."}, "D": {"energy, eV": 0.12, "form": "The guest is on a site of Si, 0.07 Å from its centre. Empty site: Si (4.0 Å from the guest)."}, "E": {"energy, eV": 0.17, "form": "The guest is on a site of Si, 0.03 Å from its centre. Empty site: Si (4.1 Å from the guest)."}}, "hops": [{"from": "A", "to": "B", "in which": "the guest moves 3.18 Å", "top, eV": 2.61}, {"from": "B", "to": "C", "in which": "an atom of Si moves 2.17 Å", "top, eV": 0.97}, {"from": "C", "to": "D", "in which": "an atom of Si moves 3.34 Å", "top, eV": 3.03}, {"from": "D", "to": "E", "in which": "an atom of Si moves 3.33 Å", "top, eV": 3.14}, {"from": "E", "to": "A", "in which": "an atom of Si moves 2.21 Å", "top, eV": 1.01}]}, "run_times": ["r²SCAN relaxation of the perfect supercell, in our DFT code (96 atoms): 67 s on 16 vCPUs (AMD EPYC).", "r²SCAN single points at the full cutoff, on the fine mesh with a search for lower electronic states, and on the coarse mesh, in our DFT code, 12 runs (95 to 96 atoms): 26 to 61 s each on one H100.", "single points in PBEsol, RPBE, optB86b-vdW, in our DFT code, 4 runs (95 to 96 atoms): 12 to 121 s each on one H100.", "relaxations of a reference crystal or molecule in each functional, in our DFT code, 8 runs (1 to 8 atoms): 6 to 63 s each on 8 vCPUs (AMD EPYC, Intel Xeon).", "a search for forms and paths with the learned potential PET-MAD-S 1.6, which only proposes structures (95 atoms): 998 s on 8 vCPUs (AMD EPYC).", "a stretch of the search for the lowest path, which is many r²SCAN relaxations and elastic bands, in our DFT code (95 atoms): 135 s on one H100.", "a search for single sites' forms with the learned potential PET-MAD-S 1.6, which only proposes structures, 2 runs (95 to 96 atoms): 91 to 282 s each on 4 vCPUs (AMD EPYC, Intel Xeon).", "r²SCAN relaxations of one site, in our DFT code, 2 runs (95 to 96 atoms): 70 to 76 s each on 8 vCPUs (AMD EPYC, AMD EPYC 9755)."]}